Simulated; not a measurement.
{"material": "amorphous Si₅₆La₃₅Sr₉ oxide", "nominal_atomic_percent": {"La": 12.8, "O": 63.44, "Si": 20.48, "Sr": 3.29}, "how_its_cells_were_made": "The learned potential PET-MAD-S 1.6 cooled 6 melts of about 99 atoms (starting temperature 3600 to 4400 K) at 79 to 96 K/ps, with its pressure corrected to DFT's, to 45% of their starting temperature, and then to 300 K in a few ps. VASP, in r²SCAN+rVV10 without spin, then relaxed each glass's atoms and volume at 0 K. Springs kept the hot anions from pairing. So fast a quench leaves more disorder than a real glass has, and the composition may really crystallise or unmix.", "cells": 6, "density": {"method": "The volume that VASP's r²SCAN+rVV10 gave after the learned potential's quench.", "known_error": "It was 4% from the measured density (root mean square) in 45 oxide glasses and dense films.", "g_per_cm3": 4.27}, "thermal_conductivity": {"method": "Calculated by the harmonic theory of Allen and Feldman, in r²SCAN+rVV10 without spin, by our plane-wave PAW DFT code. That relaxed each cell's atoms again at its volume, to 0.003 eV/Å, and found its force constants by perturbation theory, at 500 eV and Γ. They were interpolated to 4×4×4 wavevectors, with the long-ranged forces of the Born charges. A mode's diffusivity sums its couplings to the others by the heat flux, and we gave that sum's delta function a Gaussian's standard deviation of 1.1 to 1.3 meV, which is four spacings of the lower half of the modes. The modes have Bose–Einstein statistics, and the structure is frozen at every temperature. Anharmonicity, the long free paths of sound waves, any electrons' heat and a film's interfaces are left out.", "known_error": "It usually reads low, and it failed its check on films. For about 55 bulk oxide glasses at room temperature, it gave a median 0.8 of the measured value, and 0.65 to 1.1 for eight in ten. About a quarter of those were measured as diffusivities, which we multiplied by our own heat capacities. For 19 oxide and nitride films the median was 0.8 too, but that range was 0.5 to 1.6, and it predicted the changes between one laboratory's films no better than assuming none. In–Zn and In–Ga–Zn oxides read 0.45 to 0.75, and no oxide of Hf or Zr could be checked. Other temperatures are nearly unchecked, and the cold values can be much lower still, as Si₃N₄'s was at 100 K.", "numerical_tests": "In tests on three to fourteen oxide cells each, other k-points, a higher cutoff or HSE06 moved the value at 300 K by under 2%. Twice the atoms moved Al₂O₃'s by 2%, and SiO₂'s by −1 ± 8%. VASP's force constants, with our own sum, agreed within 3% in two cells.", "at_300_k_w_per_m_k": 0.625, "its_standard_error_over_the_cells": 0.008, "by_cell_at_300_k_w_per_m_k": {"1": 0.629, "2": 0.641, "3": 0.59, "4": 0.613, "5": 0.636, "6": 0.643}, "thermal_diffusivity_at_300_k_mm2_per_s": 0.312, "by_temperature_w_per_m_k": {"100 K": 0.359, "150 K": 0.465, "200 K": 0.537, "250 K": 0.587, "300 K": 0.625, "400 K": 0.677, "500 K": 0.709, "600 K": 0.729}}, "minimum_thermal_conductivity": {"method": "Cahill and Pohl's formula, for comparison, with the speeds of sound from Voigt's averages of VASP's r²SCAN+rVV10 elastic constants. For those a learned potential proposed how the ions follow a strain.", "known_error": "For about 75 oxides and nitrides, the value at 300 K was a median 1.0 times the measured one, and 0.7 to 1.6 for eight in ten. Such cells' Young's moduli average about a fifth under the measured ones, so the speeds are probably a tenth low.", "longitudinal_and_transverse_speeds_km_per_s": [4.86, 2.53], "at_300_k_w_per_m_k": 0.85, "at_high_temperature_w_per_m_k": 0.94}, "thermodynamics": {"method": "Our harmonic sums over the same r²SCAN+rVV10 modes of our DFT code, at constant volume.", "known_error": "They weren't checked against measurements. They leave out anharmonicity, expansion, the glass transition and the configurational entropy.", "heat_capacity_j_per_g_k": {"100 K": 0.209, "150 K": 0.3, "200 K": 0.37, "250 K": 0.425, "300 K": 0.47, "400 K": 0.533, "500 K": 0.575, "600 K": 0.602}, "vibrational_entropy_at_300_k_j_per_k_and_mole_of_atoms": 19.1, "zero_point_energy_mev_per_atom": 82.7}, "vibrations": {"method": "Our sums over the same harmonic r²SCAN+rVV10 modes and Allen–Feldman diffusivities of our DFT code, with the cells pooled. A participation ratio is 1 where all atoms share a mode's energy equally.", "known_error": "They weren't checked against measurements. In four cells of various glasses, VASP's wavenumbers agreed within about 5 cm⁻¹ (root mean square). So small a cell describes the lowest band poorly, and overstates a localised mode's participation ratio.", "columns": ["per cent of the modes", "their mean diffusivity in mm²/s", "per cent of the conductivity at 300 K", "their mean participation ratio at Γ", "per cent of the infrared intensity at Γ, by the Born charges of every cell"], "by_wavenumber_per_cm": {"0 to 100": [10.4, 0.572, 27.5, 0.21, 1.3], "100 to 200": [18.1, 0.362, 29.2, 0.36, 8.2], "200 to 300": [14.5, 0.262, 15.8, 0.39, 7.9], "300 to 400": [11.4, 0.241, 10.2, 0.34, 6.5], "400 to 500": [11.4, 0.257, 9.4, 0.4, 11.3], "500 to 600": [7.2, 0.198, 4.0, 0.33, 4.5], "600 to 700": [2.9, 0.065, 0.4, 0.18, 1.9], "700 to 800": [3.4, 0.101, 0.6, 0.15, 3.5], "800 to 900": [4.2, 0.054, 0.3, 0.09, 11.8], "900 to 1000": [9.1, 0.153, 1.4, 0.18, 25.9], "1000 to 1100": [6.3, 0.217, 1.1, 0.16, 14.2], "1100 to 1200": [1.0, 0.152, 0.1, 0.05, 2.7], "1200 to 1300": [0.1, 0.047, 0.0, 0.02, 0.3]}}, "dielectric_response": {"method": "Perturbation theory in r²SCAN+rVV10 by our DFT code, on a shifted 2×2×2 mesh, with the ions' part from the harmonic modes at Γ. One soft mode can dominate that part in a cell, so these are medians over every cell.", "known_error": "These weren't themselves checked against measurements. In 356 oxide cells both constants were a median 2% above those of a method in VASP, whose static constant erred by about 25% against measured oxides. That one was 1.6 to 1.8 times too high for five of nine films with much La or Zr, and only 0.4 to 0.6 of the four highest measured constants, those of Nb₂O₅, SrTa₂O₆, LaLuO₃ and a bismuth borate.", "electronic_dielectric_constant": 3.08, "static_dielectric_constant": 11.9, "mean_born_charges_e": {"La": 4.0, "O": -1.95, "Si": 3.16, "Sr": 2.53}}, "run_times": ["r²SCAN+rVV10 relaxation, perturbation theory with a field and Allen–Feldman sums in our DFT code, 6 runs (96 to 104 atoms): 430 to 567 s each on 16 vCPUs (AMD EPYC)."]}